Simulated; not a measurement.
{"material": "amorphous Hf₈₅Lu₉Sr₆ oxynitride with 50% N", "nominal_atomic_percent": {"Hf": 33.78, "Lu": 3.58, "N": 30.13, "O": 30.13, "Sr": 2.38}, "how_its_cells_were_made": "The learned potential PET-MAD-S 1.6 cooled 6 melts of about 101 atoms (starting temperature 4400 to 4500 K) at 97 to 300 K/ps, with its pressure corrected to DFT's, to 45% of their starting temperature, and then to 300 K in a few ps. VASP, in r²SCAN+rVV10 without spin, then relaxed each glass's atoms and volume at 0 K. Springs kept the hot anions from pairing. So fast a quench leaves more disorder than a real glass has, and the composition may really crystallise or unmix.", "cell": "Number 4 of 6. One cell's values scatter about the glass's.", "atoms_in_the_cell": {"Hf": 35, "Lu": 3, "N": 31, "O": 31, "Sr": 3}, "structure": {"method": "A learned potential's quench, last relaxed in r²SCAN+rVV10 by our DFT code.", "cubic_cell_side_angstrom": 11.069, "positions_angstrom": {"Hf": [[8.72, 4.81, 2.53], [0.31, 2.89, 2.9], [11.03, 5.65, 4.55], [5.58, 6.86, 3.86], [9.92, 2.61, 10.87], [4.38, 3.01, 8.4], [7.59, 1.46, 8.25], [1.25, 10.66, 0.97], [8.11, 1.98, 3.28], [1.91, 4.19, 6.61], [10.17, 2.43, 5.87], [2.48, 8.58, 4.14], [11.03, 7.51, 7.03], [1.7, 5.31, 9.91], [5.41, 4.69, 1.3], [10.39, 7.67, 2.1], [10.04, 10.7, 8.81], [2.33, 0.56, 6.22], [1.65, 5.78, 1.94], [7.13, 7.42, 0.99], [10.25, 7.42, 10.1], [9.16, 10.6, 0.72], [6.49, 1.77, 0.34], [1.38, 2.11, 8.87], [9.86, 4.69, 8.07], [7.65, 9.91, 6.06], [8.36, 7.01, 5.33], [1.98, 9.51, 8.68], [7.22, 8.71, 9.03], [5.5, 1.07, 5.16], [6.97, 3.94, 5.82], [4.23, 9.07, 6.75], [2.65, 3.02, 0.65], [3.65, 0.59, 2.58], [4.14, 0.21, 9.89]], "Lu": [[6.8, 9.91, 2.99], [6.99, 5.07, 9.57], [3.85, 3.55, 3.88]], "N": [[10.78, 0.52, 10.67], [2.74, 9.86, 2.5], [6.57, 5.87, 5.4], [0.7, 6.97, 0.44], [0.04, 6.17, 8.79], [8.23, 1.37, 10.27], [2.95, 4.64, 8.49], [4.16, 7.85, 4.98], [3.59, 10.68, 7.91], [0.16, 3.33, 7.63], [2.76, 2.31, 7.29], [7.78, 0.39, 4.77], [10.91, 4.95, 2.49], [9.34, 6.67, 3.63], [0.58, 3.68, 4.91], [9.75, 5.9, 6.38], [0.85, 3.49, 10.52], [11.04, 8.84, 8.68], [3.22, 2.01, 9.96], [2.58, 10.0, 10.54], [6.89, 5.86, 2.27], [9.57, 2.85, 1.71], [3.08, 5.14, 0.42], [7.77, 10.48, 8.08], [9.42, 8.69, 6.14], [3.49, 1.29, 4.59], [8.61, 3.76, 4.37], [1.74, 1.43, 1.78], [10.71, 9.75, 1.87], [1.95, 9.51, 5.87], [1.09, 7.2, 3.4]], "O": [[5.54, 0.46, 3.23], [3.13, 7.95, 8.19], [4.98, 0.38, 0.69], [5.83, 3.59, 10.6], [1.31, 6.23, 6.09], [5.59, 10.33, 5.96], [5.82, 6.21, 10.95], [3.67, 4.43, 5.71], [5.97, 8.22, 7.57], [8.28, 8.96, 1.78], [7.71, 0.53, 1.76], [5.94, 4.43, 7.9], [8.92, 4.13, 9.83], [6.15, 8.86, 10.62], [6.0, 2.12, 6.89], [4.4, 2.79, 1.78], [10.07, 1.55, 3.86], [0.93, 0.25, 8.21], [4.3, 5.51, 2.93], [9.0, 9.34, 10.23], [7.05, 8.49, 4.59], [8.22, 6.94, 9.23], [9.09, 6.7, 0.74], [8.44, 3.32, 7.15], [7.03, 3.23, 1.8], [5.64, 8.24, 2.23], [2.14, 3.86, 2.62], [5.75, 1.37, 9.32], [0.52, 1.01, 5.72], [6.02, 2.92, 4.35], [9.55, 1.11, 7.48]], "Sr": [[4.5, 6.15, 7.12], [3.9, 8.08, 0.43], [10.63, 10.34, 4.47]]}}, "density": {"method": "The volume that VASP's r²SCAN+rVV10 gave after the learned potential's quench.", "known_error": "It was 4% from the measured density (root mean square) in 45 oxide glasses and dense films.", "g_per_cm3": 9.75}, "thermal_conductivity": {"method": "Calculated by the harmonic theory of Allen and Feldman, in r²SCAN+rVV10 without spin, by our plane-wave PAW DFT code. That relaxed the cell's atoms again at its volume, to 0.003 eV/Å, and found its force constants by perturbation theory, at 500 eV and Γ. They were interpolated to 4×4×4 wavevectors, with the long-ranged forces of the Born charges. A mode's diffusivity sums its couplings to the others by the heat flux, and we gave that sum's delta function a Gaussian's standard deviation of 1.1 meV, which is four spacings of the lower half of the modes. The modes have Bose–Einstein statistics, and the structure is frozen at every temperature. Anharmonicity, the long free paths of sound waves, any electrons' heat and a film's interfaces are left out.", "known_error": "It usually reads low, and it failed its check on films. For about 55 bulk oxide glasses at room temperature, it gave a median 0.8 of the measured value, and 0.65 to 1.1 for eight in ten. About a quarter of those were measured as diffusivities, which we multiplied by our own heat capacities. For 19 oxide and nitride films the median was 0.8 too, but that range was 0.5 to 1.6, and it predicted the changes between one laboratory's films no better than assuming none. In–Zn and In–Ga–Zn oxides read 0.45 to 0.75, and no oxide of Hf or Zr could be checked. Other temperatures are nearly unchecked, and the cold values can be much lower still, as Si₃N₄'s was at 100 K.", "at_300_k_w_per_m_k": 0.795, "along_x_y_and_z_at_300_k_w_per_m_k": [0.795, 0.767, 0.825], "by_temperature_w_per_m_k": {"100 K": 0.412, "150 K": 0.548, "200 K": 0.656, "250 K": 0.737, "300 K": 0.795, "400 K": 0.87, "500 K": 0.912, "600 K": 0.937}}, "dielectric_response": {"method": "Perturbation theory in r²SCAN+rVV10 by our DFT code, on a shifted 2×2×2 mesh, with the ions' part from the harmonic modes at Γ. One soft mode can dominate that part in a cell.", "known_error": "These weren't themselves checked against measurements. In 356 oxide cells both constants were a median 2% above those of a method in VASP, whose static constant erred by about 25% against measured oxides. That one was 1.6 to 1.8 times too high for five of nine films with much La or Zr, and only 0.4 to 0.6 of the four highest measured constants, those of Nb₂O₅, SrTa₂O₆, LaLuO₃ and a bismuth borate.", "electronic_dielectric_constant": 5.88, "static_dielectric_constant": 24.4, "mean_born_charges_e": {"Hf": 4.72, "Lu": 3.94, "N": -3.26, "O": -2.71, "Sr": 2.68}}, "notes_on_the_results": {"remarks": ["1 of the 6 melts showed Bragg peaks at first, and ended amorphous only when cooled again, faster."]}, "run_times": ["r²SCAN+rVV10 relaxation, perturbation theory with a field and Allen–Feldman sums in our DFT code (103 atoms): 1,103 s on 16 vCPUs (AMD EPYC)."]}